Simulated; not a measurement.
{"formula": "Ba2PtHfO6", "space_group": "Fm-3m", "property": "surface energy and band edges", "of": {"face": "(1 0 0)", "terminations": ["PtHfO4, with Ba2O2 at 2.05 Å beneath it as cut", "Ba2O2, with PtHfO4 at 2.05 Å beneath it as cut"]}, "method": {"name": "r²SCAN on a slab, with HSE06 for the band edges that are marked so", "program": "dft", "known_error": "In our tests on ten faces, ionisation energies were on average 0.4 eV off in HSE06 and 0.8 in r²SCAN, and up to 1.1 and 1.7 too low (MgO), and seven faces' affinities 0.3 and 0.4 eV off on average, and up to 0.9 and 1.2; the surface energy is untested."}, "notes": ["The band edges are the crystal's own, and leave out the face's states in the gap, which either side may hold.", "The cut breaks 23.9 Ba–O (2.89 Å), 3.0 Hf–O (2.07 Å) and 3.0 Pt–O (2.03 Å) bonds per nm², for the two new faces together.", "The slab's two sides differ, so its energy and stress are their means, and any pair of numbers is in the order of the terminations.", "The slab is bare and stoichiometric. A learned potential (PET-OMat) chose its cut and starting positions, from which r²SCAN relaxed it, with its middle held. A reconstruction may have been missed.", "The remaining notes are on the crystal's structure and ground state.", "In our tests on compounds of Rh, Ir, Pd, Pt or Au with oxygen or a halogen, the gap in r²SCAN was typically 30 to 50% narrower than HSE06's, which may itself be too wide.", "With spin–orbit coupling a gap in r²SCAN is usually too narrow, so it needn't be nearer the real one than the gap without."], "caution": "Some of these results are doubtful; see the notes after them.", "structure": {"cell": {"a": 8.187}, "sites": [["Ba", "8c", 0.25, 0.25, 0.25], ["Pt", "4a", 0, 0, 0], ["Hf", "4b", 0.5, 0.5, 0.5], ["O", "24e", 0.2474, 0, 0]], "relaxed_in": "r²SCAN", "starting_structure": "a calculated one from the Alexandria database", "slab": {"atoms": 50, "thickness_A": 20.5, "surface_cell": {"a": 5.79, "b": 5.79, "gamma": 90.0}}}, "values": {"mean_surface_energy_J_per_m2": 1.37, "ionisation_energy_eV": [5.74, 2.89], "electron_affinity_eV": [3.63, 0.78], "ionisation_energy_hse06_eV": [6.43, 3.75], "electron_affinity_hse06_eV": [2.98, 0.29], "filled_surface_states_above_valence_top_eV": 0.85, "empty_surface_states_below_conduction_bottom_eV": 0.93, "mean_tensile_surface_stress_averaged_over_directions_N_per_m": 2.0, "outer_atoms_move_out_from_slab_middle_A": [{"Pt": -0.1, "Hf": -0.12, "O": -0.07}, {"O": 0.03, "Ba": -0.1}]}, "ground_state": {"method": "r²SCAN", "program": "dft", "energy_above_hull_meV_per_atom": 0, "magnetic_order": "none"}, "notes_on_the_results": {"notes": ["The slab has a gap of at most 0.4 eV, because its faces have states of their own or charge passes between them. Moments or a larger reconstruction could widen the gap and lower the energy.", "The values leave out spin–orbit coupling, which takes the crystal's gap from 2.11 to 2.01 eV, and can move both band edges."]}, "run_times": {"this_property": ["The learned potential PET-OMat, first guess at the structure, which DFT may not use (10 atoms): 7 s on 4 vCPUs (Intel Xeon).", "The learned potential PET-OMat, screening and relaxations of candidate slabs, 3 runs (at most 128 atoms): from 75 s (1 face) to 5.3 min (8 faces) on 16 vCPUs (AMD EPYC), summing to 8.4 min.", "r²SCAN single point, 9 runs: from 13 s (10 atoms, 96 k-points) to 1.7 min (10 atoms, 1,600 k-points) on 4 vCPUs (Intel Xeon), summing to 6.4 min.", "r²SCAN single point, 7 runs (cell with vacuum): from 19 s (50 atoms, 25 k-points) to 74 s (100 atoms, 15 k-points) on 16 vCPUs (Intel Xeon), summing to 4.3 min.", "r²SCAN relaxation in a fixed cell, 6 runs (cell with vacuum): from 12 s (30 atoms, 9 k-points, 6 steps) to 94 s (100 atoms, 12 k-points, 8 steps) on 16 vCPUs (Intel Xeon), summing to 4.4 min.", "r²SCAN single point with band energies, 3 runs (cell with vacuum): from 47 s (50 atoms, 25 k-points, bands at 17 k-points) to 3.0 min (100 atoms, 15 k-points, bands at 18 k-points) on 16 vCPUs (Intel Xeon), summing to 5.5 min.", "r²SCAN single point with band energies (10 atoms, 4×4×4 k-mesh, bands at 1 k-point): 7 s on 4 vCPUs (Intel Xeon).", "HSE06 single point (10 atoms, 4×4×4 k-mesh): 16 s on 16 vCPUs (AMD EPYC).", "HSE06 single point, 3 runs (cell with vacuum): from 56 s (40 atoms, 6 k-points) to 2.0 min (60 atoms, 6 k-points) on 16 vCPUs (Intel Xeon), summing to 4.2 min.", "Together these used 7.6 vCPU-hours.", "These runs were for 3 cuts of its faces together."]}}